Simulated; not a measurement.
{"formula": "CH8N10", "space_group": "P-1", "property": "effective masses", "method": {"name": "r²SCAN+rVV10 without spin–orbit coupling or phonons, as the bare bands' conductivity masses, averaged over each edge's carriers at 300 K", "program": "The DFT code and BoltzTraP2 26.3.1"}, "notes": ["A carrier's mass is the harmonic mean over directions.", "The distance to the next band is the least at one k-point, among the states within 0.1 eV of the edge.", "A density-of-states mass gives the effective density of states at 300 K, and can lie under the conductivity mass where a band isn't parabolic.", "Coordinates of k are in the reciprocal axes of the conventional cell.", "The remaining notes are on the crystal's structure and ground state.", "In a crystal of molecules, the gap in r²SCAN+rVV10 was typically 35 to 45% narrower than by G₀W₀ in our tests."], "values": {"electron_mass_mₑ": 9.0, "electron_masses_by_direction_mₑ": {"at 18° from [10−1]": 5.4, "at 24° from a": 9.0, "at 15° from the normal to the ac plane": 26}, "electron_density_of_states_mass_mₑ": 7.1, "effective_density_of_conduction_states_at_300_K_per_cm3": 4.7e+20, "conduction_bottom_at": "zone-boundary point k = (0, 0.5, 0.5)", "distance_to_the_next_conduction_band_eV": 0.02, "hole_mass_mₑ": 10, "hole_masses_by_direction_mₑ": {"at 10° from a": 6.4, "at 13° from [01−1]": 12, "at 17° from [1−1−1]": 18}, "hole_density_of_states_mass_mₑ": 11, "effective_density_of_valence_states_at_300_K_per_cm3": 8.8e+20, "valence_top_at": "near k = (0.08, −0.33, 0.32)", "distance_to_the_next_valence_band_eV": 0.02}, "structure": {"cell": {"a": 6.068, "b": 7.525, "c": 8.459, "alpha": 70.12, "beta": 85.81, "gamma": 69.84}, "sites": [["C", "2i", 0.0318, 0.2267, 0.4507], ["H", "2i", 0.0235, 0.7606, 0.7882], ["H", "2i", 0.1651, 0.0911, 0.8158], ["H", "2i", 0.2154, 0.3044, 0.7359], ["H", "2i", 0.224, 0.6311, 0.4277], ["H", "2i", 0.3199, 0.6238, 0.6226], ["H", "2i", 0.3459, 0.9674, 0.2455], ["H", "2i", 0.3625, 0.0891, 0.5625], ["H", "2i", 0.3731, 0.191, 0.1996], ["N", "2i", 0.0887, 0.1647, 0.3176], ["N", "2i", 0.1225, 0.2234, 0.7169], ["N", "2i", 0.1898, 0.6683, 0.5333], ["N", "2i", 0.1955, 0.1809, 0.5684], ["N", "2i", 0.1972, 0.6757, 0.9881], ["N", "2i", 0.274, 0.8132, 0.0036], ["N", "2i", 0.284, 0.5097, 0.1163], ["N", "2i", 0.3288, 0.0807, 0.2909], ["N", "2i", 0.409, 0.7321, 0.142], ["N", "2i", 0.4148, 0.5444, 0.2118]], "relaxed_in": "r²SCAN+rVV10", "starting_structure": "a measured one from the Crystallography Open Database"}, "ground_state": {"method": "r²SCAN+rVV10", "program": "dft", "energy_above_hull_meV_per_atom": 244, "magnetic_order": "none"}, "notes_on_the_results": {"notes": ["The valence band comes within 0.02 eV of its top at the zone-boundary point k = (0, 0.5, 0.5) too.", "The remaining notes are on the crystal's structure and ground state.", "Its volume ends 6% smaller than in the measured structure from which it began. The calculation leaves out thermal and zero-point expansion."], "on_the_method": {"known_error": "We have no test on crystals of molecules or on bands as narrow as its electrons' and holes', whose masses depend strongly on the functional, and whose real carriers often hop as small polarons."}}, "run_times": {"this_property": ["r²SCAN+rVV10 single point with band energies, 5 runs (38 atoms, 36 k-points): from 7 s (bands at 1 k-point) to 21 s (bands at 320 k-points) on 16 vCPUs (AMD EPYC), summing to 80 s.", "BoltzTraP2, band interpolation and Boltzmann transport (38 atoms, 9 bands, 344 irreducible k-points): 4 s on 4 vCPUs (AMD EPYC).", "Together these used 22 vCPU-minutes."]}}